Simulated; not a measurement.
{"formula": "La6IrSe5", "space_group": "C2/m", "property": "orbital make-up of the electronic states", "method": {"name": "r²SCAN+rVV10, with Löwdin's projections of the states", "program": "our DFT code", "known_error": "In our tests on 61 crystals, our DFT code and VASP agreed within 0.05 eV on a centre and 1 point on a share nine times in ten, but another choice of orbitals often changes a share by 10 to 60% of itself, and typically moves a centre by 0.1 eV, or by 0.3 for an early metal's d and 0.7 for a metal's p."}, "notes": ["Our DFT code projects the states on free atoms' orbitals, made orthogonal by Löwdin's method, and our own script averages over energy, so counts and shares are approximate.", "A shell's centre is the mean energy of the middle 80% of its filled states, over all its element's atoms, and its marks are the means around their 10% and 90% points. Its count includes its share of the bonds, so a formally empty shell has one too.", "Energies are from the Fermi level, and states are counted down to −12 eV, or −17 for La 5d and Se 4p. A shell may have gaps between its marks, so its centre is a mean and needn't be a level. Weight in a distant band can pull a mark far out, and the centre too.", "Densities of states are of both spins, and are converged to about 5%, except beside narrow peaks and in dips. Those at the Fermi level are averaged over about 0.1 eV, so beside a steep edge they take in its tail.", "The rest of the states lies in shells that aren't named, such as most elements' outer s, or in no orbital, as between the atoms. Most metals' empty p shells aren't projected on, so their neighbours' counts and shares take in part of that weight.", "The d shell of La is wide enough to take in part of the neighbours' states, so its weight in the filled states and at the Fermi level can be too high.", "The f shell of La is empty in the free atom, so its count is mixed in from other states, and its weight in the filled states and at the Fermi level depends much on the projection.", "These states are calculated without spin–orbit coupling, which would split Ir 5d and Se 4p."], "caution": "The crystal's structure or ground state is in some doubt; see the notes after the results.", "values": {"filled_shells": {"La 5d": {"electrons_per_atom": 2.1, "centre_eV": -2.95, "lower_mark_eV": null, "upper_mark_eV": -0.2}, "La 4f": {"electrons_per_atom": 0.2, "centre_eV": -2.48, "lower_mark_eV": -4.2, "upper_mark_eV": -0.2}, "Ir 5d": {"electrons_per_atom": 7.9, "centre_eV": -2.66, "lower_mark_eV": -3.2, "upper_mark_eV": -2.4}, "Se 4p": {"electrons_per_atom": 4.5, "centre_eV": -4.14, "lower_mark_eV": -4.9, "upper_mark_eV": -3.3}}, "states_at_the_fermi_level_per_eV_per_atom": 0.57, "mean_states_per_eV_per_atom_in_ranges_from_the_fermi_level": {"−1.5 to 0 eV": 0.28, "−0.3 to 0 eV": 0.81, "0 to 0.3 eV": 0.49, "0 to 1.5 eV": 0.75}, "shares_at_the_fermi_level_percent": {"La 5d": 75, "La 4f": 8, "Se 4p": 4, "Ir 5d": 2, "the rest": 10}, "states_at_the_fermi_level_per_eV_per_atom_of_its_element": {"La 5d": 0.86, "La 4f": 0.093, "Ir 5d": 0.16, "Se 4p": 0.059}}, "structure": {"cell": {"a": 7.49, "b": 12.913, "c": 7.448, "beta": 109.58}, "sites": [["La", "4i", 0.2371, 0, 0.757], ["La", "8j", 0.2377, 0.1585, 0.2388], ["Ir", "2a", 0, 0, 0], ["Se", "2d", 0, 0.5, 0.5], ["Se", "4g", 0, 0.3341, 0], ["Se", "4h", 0, 0.1743, 0.5]], "relaxed_in": "r²SCAN+rVV10", "starting_structure": "a calculated one from the Alexandria database"}, "ground_state": {"method": "r²SCAN+rVV10", "program": "our DFT code", "energy_above_hull_meV_per_atom": 0, "magnetic_order": "ferromagnetic", "kind_of_order_is_decided_in_this_method": false}, "notes_on_the_results": {"notes": ["Part of La 5d lies far down, among the s bands, which pull its lower mark down to −7.8 eV, so that isn't given as a value.", "Within 1.5 eV of the Fermi level the density of states, per eV and atom and averaged over about 0.1 eV, is highest (1.40) at the upper end of that range. Unaveraged, it is under 0.002, as in a gap or a very light band, from about −2.27 to −0.67 eV.", "The remaining notes are on the crystal's structure and ground state.", "The magnetic order is undecided, since the lowest states are too close to rank with confidence. DFT often gives a metal weak moments that the real one lacks, so this one's may not be real."]}, "run_times": {"this_property": ["Our DFT code, r²SCAN+rVV10 single point with density of states, 2 runs (12 atoms, 1,210-point k-mesh for the density of states, spin-polarised): 2.8 min (180 k-points) and 5.9 min (648 k-points) on 16 vCPUs (AMD EPYC)."]}}